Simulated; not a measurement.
{"formula": "MgScON", "space_group": "P4/mmm", "property": "relaxed structure and formation energy", "method": {"name": "r²SCAN", "program": "dft", "known_error": "On compounds other than oxides and halides in our tests, it missed measured formation enthalpies by 0.06 eV per atom and volumes by 1.6% on average. Its competing phases and elements may have used any of our builds. Put on one zero, their energies agreed within 0.13 meV per atom in nine of ten, but about one magnetic run in fifty ended in another state."}, "notes": ["A learned potential took the relaxation's first steps, and DFT finished it. No distortion of lower symmetry was looked for, except any that an order of spins or orbitals brings, so the crystal may be unstable against one.", "The hull is built from a list of measured and predicted phases of these elements, in the same method. Most of those were relaxed by a learned potential and then loosely by DFT, which in a few left the potential's cell as it was.", "In our tests the cohesive energies of 22 transition metals missed by 0.4 eV per atom on average, and a compound carries its elements' errors in proportion.", "Our list of phases has no other structure of this formula, so none was compared.", "The gap in r²SCAN is typically 20 to 30% too narrow, by our tests."], "values": {"formation_energy_eV_per_atom": -2.499, "energy_above_hull_meV_per_atom": 77, "cohesive_energy_eV_per_atom": 5.84, "band_gap_eV": 1.27, "gap_is_direct": true, "least_direct_gap_eV": 1.27, "density_g_per_cm3": 3.9, "volume_Å3_per_atom": 10.57, "magnetic_order": "none", "dimensions_of_bonding": 3, "is_polar": false, "nearest_neighbours_Å": {"Mg–N": 2.18, "Sc–O": 2.18}, "neighbours": {"Mg": "2 N at 2.18 Å and 4 O at 2.20 Å [MgN₂O₄ octahedron]", "Sc": "2 O at 2.18 Å and 4 N at 2.20 Å [ScO₂N₄ octahedron]", "O": "2 Sc at 2.18 Å and 4 Mg at 2.20 Å", "N": "2 Mg at 2.18 Å and 4 Sc at 2.20 Å"}, "shortest_distances_of_other_pairs_Å": {"Mg–Sc": 3.1, "Mg–Mg": 3.11, "Sc–Sc": 3.11}, "lowest_mixture_of_other_formulas": [{"formula": "MgO", "space_group": "Fm-3m", "share_of_atoms": 0.5, "formation_energy_eV_per_atom": -2.973, "structure_is_from": "the Materials Project"}, {"formula": "ScN", "space_group": "Fm-3m", "share_of_atoms": 0.5, "formation_energy_eV_per_atom": -2.18, "structure_is_from": "the Materials Project"}], "energy_above_that_mixture_meV_per_atom": 77}, "structure": {"cell": {"a": 3.112, "c": 4.366}, "sites": [["Mg", "1a", 0, 0, 0], ["Sc", "1d", 0.5, 0.5, 0.5], ["O", "1c", 0.5, 0.5, 0], ["N", "1b", 0, 0, 0.5]], "relaxed_in": "r²SCAN", "before_relaxation": {"source": "a calculated one from the Open Quantum Materials Database", "space_group": "P4/mmm", "cell": {"a": 3.108, "c": 4.368}, "sites": [["Mg", "1a", 0, 0, 0], ["Sc", "1d", 0.5, 0.5, 0.5], ["O", "1c", 0.5, 0.5, 0], ["N", "1b", 0, 0, 0.5]]}}, "notes_on_the_results": {"notes": ["Through its 4 O and 2 N, Mg shares edges with 4 Mg and 8 Sc, and corners with 6 Mg (Mg–N/O–Mg 180°). Through its 2 O and 4 N, Sc shares edges with 8 Mg and 4 Sc, and corners with 6 Sc (Sc–O/N–Sc 180°).", "The formation energy is relative to hcp Mg, hcp Sc (ferromagnetic in r²SCAN, unlike the real metal; the moments lower that metal by about 40 meV per Sc atom), O₂ molecules and N₂ molecules.", "No moments survive from a start with parallel spins.", "The band gap is direct, at Γ."]}, "run_times": {"relaxation_and_ground_state": ["The learned potential PET-MAD, first guess at the structure, which DFT may not use (4 atoms): 13 s on 4 vCPUs (AMD EPYC).", "r²SCAN single point, 2 runs (4 atoms): 6 s (216 k-points, spin-polarised) and 6 s (864 k-points) on 4 vCPUs (Intel Xeon).", "r²SCAN relaxation (4 atoms, 216 k-points, 4 steps): 13 s on 4 vCPUs (Intel Xeon).", "r²SCAN single point with band energies, 2 runs (4 atoms, 200 k-points): 5 s (bands at 13 k-points) and 14 s (bands at 144 k-points) on 4 vCPUs (Intel Xeon).", "Together these used 3.8 vCPU-minutes."]}}